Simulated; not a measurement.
{"formula": "KSb", "space_group": "P2_1/c", "property": "relaxed structure and ground state", "method": {"name": "r²SCAN+D4", "program": "dft", "in_general": "The crystal is relaxed with density functional theory in a plane-wave PAW code, using r²SCAN+D4, with spin. That is r²SCAN, a meta-GGA functional, with the D4 correction for dispersion forces. DFT starts from a learned potential's guess (PET-MAD or PET-OMat) where that lies near the starting structure, and from the starting structure too where the guess goes far. A few collinear magnetic orders are tried wherever a moment survives, and the relaxation keeps the starting symmetry unless such an order lowers it. All this is at 0 K, for perfectly ordered crystals, without zero-point energy, spin–orbit coupling or a Hubbard U. D4 adds an attraction between pairs of atoms, whose strength goes by their elements, their numbers of neighbours and their estimated charges, and a term for triples. For many elements the pairs' strength can change abruptly with the number of neighbours, which put steps of up to 40 meV per atom in the energies of their measured crystals as we scaled the cells. Such steps turned up with Be, Na, Mg, K, Ca, Cr, Mn, Fe, Co, Ni, Rb, Sr, Tc, Ru, Pd, In, Sn, Cs, Ba, Eu, Re, Os, Tl and Pb, though seldom with some of them. Smaller ones, of up to about 7 meV per atom, also turned up with some of the other elements, most often Mo and W."}, "notes": ["The dispersion term of r²SCAN+D4 can change abruptly with an atom's number of neighbours. As we scaled measured crystals' cells, this put steps of up to 12 meV per atom in the energies of some with K. We didn't check this crystal or its elements' references for such a step. One could make its cell and energy wrong."], "structure": {"cell": {"a": 7.182, "b": 6.958, "c": 13.4, "beta": 115.02}, "sites": [["K", "4e", 0.2202, 0.0995, 0.331], ["K", "4e", 0.241, 0.6675, 0.5328], ["Sb", "4e", 0.3191, 0.1678, 0.6223], ["Sb", "4e", 0.321, 0.5993, 0.2866]], "relaxed_in": "r²SCAN+D4", "starting_structure": "a measured one from the Crystallography Open Database", "before_relaxation": {"space_group": "P2_1/c", "cell": {"a": 7.156, "b": 6.917, "c": 13.355, "beta": 115.17}, "sites": [["K", "4e", 0.2189, 0.101, 0.3318], ["K", "4e", 0.2395, 0.6668, 0.5317], ["Sb", "4e", 0.3191, 0.1662, 0.6231], ["Sb", "4e", 0.3222, 0.6009, 0.2865]]}}, "values": {"volume_Å3_per_atom": 37.92, "density_g_per_cm3": 3.52, "formation_energy_eV_per_atom": -0.552, "band_gap_eV": 0.95, "least_direct_gap_eV": 0.97, "magnetic_order": "none"}, "measured": ["Measured at an unlisted temperature: a = 7.156 Å, b = 6.917 Å, c = 13.355 Å and β = 115.17° (Zeitschrift für Kristallographie 155, 307, 1981; COD 8103558). The relaxed volume is 1.4% larger. In the measured cell, the relaxed fractional coordinates put every atom within 0.02 Å of its measured place."], "notes_on_the_results": {"notes": ["Relaxed KSb: space group P2_1/c, 16 atoms in the primitive cell, 37.92 Å³ per atom, 3.52 g/cm³", "Neighbours: K1 has 6 Sb at 3.52 to 3.69 Å and 2 K at 3.87 and 4.00 Å [1 more Sb at 4.21 Å]. K2 has 6 Sb at 3.57 to 3.84 Å and 3 K (1 at 3.87, 1 at 3.95 and 1 at 4.00 Å) [1 more Sb at 4.36 Å]. Sb1 has 2 Sb at 2.85 and 2.88 Å (109° apart) and 6 K at 3.55 to 3.84 Å [1 more K at 4.36 Å]. Sb2 has 2 Sb at 2.85 and 2.88 Å (114° apart) and 6 K at 3.52 to 3.65 Å [1 more K at 4.21 Å].", "Formation energy: −0.552 eV per atom, from bcc K (space group Im-3m) and rhombohedral Sb (space group R-3m).", "Magnetism: no moments survive from a start with parallel spins.", "Band gap (r²SCAN+D4): 0.95 eV, indirect, from a point near k = (0.13, 0, 0.19) to a point near k = (0.25, 0, −0.06). At their nearest, the two edges' k-points lie 0.13 Å⁻¹ apart. The least direct gap is 0.97 eV, at a point near k = (0.23, 0, 0). Here k is in the reciprocal axes of the conventional cell."]}, "run_times": {"this_calculation": ["r²SCAN+D4 single point (16 atoms, 18 k-points, spin-polarised): 41 s on 4 vCPUs (Intel Xeon).", "r²SCAN+D4 relaxation, 2 runs (16 atoms): 10 s (18 k-points, 7 steps) and 11 s (72 k-points, 2 steps) on 16 vCPUs (AMD EPYC).", "r²SCAN+D4 single point with band energies, 3 runs (16 atoms, 48 k-points): from 9 s (bands at 33 k-points) to 15 s (bands at 91 k-points) on 16 vCPUs (AMD EPYC), summing to 33 s.", "Together these used 17 vCPU-minutes."]}}